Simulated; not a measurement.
{"formula": "W3IrB3", "space_group": "Cmcm", "property": "Mössbauer parameters", "of": {"nucleus": "193Ir"}, "method": {"name": "r²SCAN", "program": "dft", "known_error": "These runs use's own PAW data, which differ from the ground state's."}, "notes": ["Spin–orbit coupling is left out, which can move the gradients at and beside W and Ir. In our tests it moved some heavy elements' by next to nothing, and Bi's in Bi₂Se₃ by over half."], "structure": {"cell": {"a": 3.209, "b": 8.648, "c": 11.154}, "sites": [["W", "4c", 0, 0.0006, 0.25], ["W", "8f", 0, 0.2845, 0.6154], ["Ir", "4a", 0, 0, 0], ["B", "4c", 0, 0.2927, 0.25], ["B", "8f", 0, 0.4085, 0.1119]], "relaxed_in": "r²SCAN", "starting_structure": "a guess, made by putting other elements into another crystal's structure, and relaxing or resizing it with learned potentials"}, "values": {"sites": {"Ir": {"isomer_shift_mm_per_s": 0.44, "quadrupole_splitting_mm_per_s": 0.44, "Vzz_1e21_V_per_m2": 2.63, "asymmetry": 0.76, "Vzz_axis": "along a"}}}, "ground_state": {"method": "r²SCAN", "program": "dft", "energy_above_hull_meV_per_atom": 55, "magnetic_order": "none"}, "notes_on_the_results": {"notes": ["The parameters are for atoms at rest. Velocities are for the γ ray of 73 keV. The splitting has the sign of eQVzz, for the ground level's tabulated quadrupole moment Q of +751 mb (Stone, IAEA, INDC(NDS)-0833, 2021).", "By Löwdin's projections in the DFT code, Ir's d orbitals hold 7.83 electrons, and dxy + dx²−y² − (dxz + dyz)/2 − dz² is −0.09, with z along the axis of Vzz. These counts move charge from anions to cations, so they compare only between sites with like neighbours, and to about 0.03 electron. A positive imbalance makes Vzz more positive, but uneven p orbitals, which aren't counted, often outweigh it.", "The isomer shift is against Ir metal, from the density at the nucleus by a straight line that is fitted to the measured shifts of 7 sites. So few sites make the known error itself unsure, and five of them are complex ions, which we calculated in salts of our own choice."]}, "run_times": {"this_property": ["r²SCAN single point with electric field gradients (14 atoms, 1,200 k-points): 70 s on 4 vCPUs (Intel Xeon).", "r²SCAN single point with electric field gradients on a coarser k-mesh as a check (14 atoms, 576 k-points): 56 s on 4 vCPUs (Intel Xeon).", "r²SCAN single point (14 atoms, 576 k-points): 13 s on 16 vCPUs (AMD EPYC).", "Together these used 12 vCPU-minutes."]}}